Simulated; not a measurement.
{"fragment": "HCO", "formula": "CHO", "covered_by": "acac*, 3 in the cell, or 1.6 a nm²", "abbreviations": {"acac": "acetylacetonate, C5H7O2"}, "face": "Ir(211)", "about": "Part of a network of reactions for the thermal atomic layer deposition of Ir on itself. The slab was cut from the crystal at rev-vdW-DF2's lattice (a = 3.859 Å), and is 8.5 Å thick, with its lowest 50% of atoms held. It has (111) terraces three atoms wide, between (100) steps. In rev-vdW-DF2's tests of this slab with Cl, CO and an adatom, a finer k-mesh than the energies' moved an energy of adsorption by up to 0.008 eV (0.4%), a wider cell (where the site was the same) by 0.009 eV (0.5%), and more held layers by 0.02 eV (1.2%), where the percentages are of those energies' mean size.", "method": "Plane-wave PAW DFT in our DFT code. rev-vdW-DF2 made the structures and vibrations, from starts that learned potentials proposed, and r²SCAN+rVV10, optB88-vdW and RPBE are single points on those structures. optB88-vdW is close kin to rev-vdW-DF2, so their agreement shows little. RPBE has no dispersion, so it binds large fragments too weakly, to the slab and to each other. A star marks what is adsorbed. Energies are electronic, with no zero-point energy unless they say so. PET-MAD ran with D3 dispersion. The slab is Ir120, with its lowest 60 atoms held, in a cell of 1.82 nm² by 27.5 Å, with a dipole correction. Its k-mesh is 2×2 shifted for structures and 2×2 shifted for energies, which are extrapolated from a Gaussian smearing of 0.2 eV. Each energy had a search for lower electronic states. rev-vdW-DF2's also tested for a magnet, and the other methods have spin only where it found one. In a bond or a structure the slab's atoms are marked (s) and the layer's (l), and z is from the slab's highest atom under the layer alone. Atoms count as bonded within 1.22 times the sum of their covalent radii plus 0.1 Å, and hollows of different stacking aren't told apart. Wavenumbers are with the slab held still, so by the reduced mass the stretch of a bond to one of its atoms is too low, by up to about half where that atom is much the lighter. The layer is held still too, so the stretch of a heavy atom's bond to one of its light atoms can be several times too low. The layer's copies are spectators, and whatever the equation names is added to them. Every structure has that same count, which stay whole on the slab but are arranged anew, and its energy is taken against the layer alone, as its own search arranged it, which needn't be the lowest way. What is added can squeeze the spectators into the rest of a small cell, which can cost more than on a wide face at this coverage. Only a metal atom that is added, bare or in a complex, may bond to spectators, and not if one of its ligands is their like. Any other bond to one counts as another species, and so as another step. Whether such a layer would form, or last at a process's temperature, isn't tested here.", "the_layer_alone_in_rev-vdW-DF2": {"copies_by_their_bonds": {"C to 1 Ir (×2); O to 1 Ir (×2)": 2, "C to 1 Ir (×3); O to 1 Ir (×2)": 1}}, "known_errors": ["Against 9 binding energies of H, O and small molecules on Ru, Rh and Ir, derived from measurements, the mean absolute error was 0.33 eV (29% of the mean size) in rev-vdW-DF2, 0.49 (43%) in r²SCAN+rVV10, 0.33 (29%) in optB88-vdW and 0.29 (25%) in RPBE. In rev-vdW-DF2, all of them were too strong. RPBE's error is mostly that of NH₃ and two alkanes, which it binds too weakly or not at all. In rev-vdW-DF2, 7 differences between them of over 0.2 eV (0.61 on average) were 25% off, and 100% had the right sign. So rev-vdW-DF2 missed our pass mark (0.2 eV and 25%, with differences under 50% off and 85% right in sign). Trends between faces are barely tested. No measured case had a halogen, a precursor or a large ligand, or was on Mo or a compound.", "That check is of clean faces. Among spectators only two values were checked, water's binding among O on Ru and CO's barrier to burning among O on Rh (with 0.44 of a layer, against the measured 0.5), and the mean absolute error was 0.18 eV (20% of the mean size) in rev-vdW-DF2, 0.33 (37%) in r²SCAN+rVV10, 0.18 (21%) in optB88-vdW and 0.27 (30%) in RPBE. These are too few for a pass.", "A lower arrangement may exist. A fragment that is no step's reactant has seldom had such a start.", "Of 161 random states and tops on covered faces, a search twice as long from another seed found one lower by over 0.1 eV for 29 (18%), by 1.12 eV at most, and only a higher one for 25. It found one for 1 of the 2 that had none.", "In 14 random cases with no spin in the narrower cells, VASP's r²SCAN+rVV10 gave the saddles' heights over their two ends within 0.008 eV of this program's on average (1.0% of their mean size), and 0.04 eV at worst."], "search": "The learned potential PET-MAD relaxed 66 starts, and then 32 changes to the lowest. Some were set aside, as it broke up (7 starts); it bonded to a spectator (5 starts). Another learned potential relaxed the lowest again. DFT relaxed 4 of the proposed structures.", "reaction": "CH4(g) + H2O(g) → HCO* + 2.5 H2(g)", "its_energy_eV": {"covered": {"rev-vdW-DF2": 0.69, "r²SCAN+rVV10": 0.75, "optB88-vdW": 0.64, "RPBE": 1.25, "range": "0.61 eV, 73% of their mean size (0.11 eV without RPBE)", "signs": "agree"}, "clean": {"rev-vdW-DF2": 0.65, "r²SCAN+rVV10": 0.71, "optB88-vdW": 0.6, "RPBE": 1.18}}, "rise_from_the_clean_face_eV": {"rev-vdW-DF2": 0.04, "r²SCAN+rVV10": 0.05, "optB88-vdW": 0.03, "RPBE": 0.07, "range": "0.04 eV, of values near zero (0.02 eV without RPBE)", "signs": "too near zero to tell"}, "in_rev-vdW-DF2": {"bonded": "C to 1 Ir; O to 1 Ir", "bonded_on_the_clean_face": "C to 1 Ir; O to 1 Ir", "bonds_to_the_slab_Å": {"C1–Ir(s)": [1.94], "O3–Ir(s)": [2.12]}, "own_bonds_Å": {"C1–H2": 1.11, "C1–O3": 1.28}, "bader_charge_e": -0.35, "bader_charges_e": {"C1": 0.61, "H2": 0.06, "O3": -1.02}, "work_function_eV": {"the_layer_alone": 4.23, "with_it": 4.21}, "wavenumbers_cm-1": "73 226 255 393 619 764 1213 1318 2871", "to_the_nearest_spectators_Å": ["H2–O(l) 3.26", "O3–O(l) 4.33", "C1–H(l) 4.42"], "structure_Å": "C1 0.00 0.00 1.76; H2 0.30 -0.57 2.66; O3 -0.24 1.24 1.94; Ir(s) -0.11 -0.75 -0.02; Ir(s) -0.63 1.90 -0.04; O(l) 0.38 -3.77 2.04; O(l) 2.96 4.09 1.31; H(l) -3.31 -2.94 1.75"}, "notes": ["Some of the clean face's values are from a cell of another width."], "run_times": ["a search for a fragment's layers with the learned potential PET-MAD (260 atoms): 10,130 s on 16 vCPUs (AMD EPYC).", "anneals by molecular dynamics, and relaxations with a learned potential, and not DFT (162 atoms): 131 s on one shared H100.", "relaxations with a learned potential, and not DFT, 2 runs (162 to 165 atoms): 2 s each on one shared H100.", "rev-vdW-DF2 relaxation of a slab in our DFT code, 8 runs (162 to 165 atoms): 467 to 1,752 s each on 16 vCPUs (AMD EPYC, Intel Xeon).", "rev-vdW-DF2 single point on a slab in our DFT code, with a search for lower electronic states, 4 runs (162 to 165 atoms): 196 to 1,807 s each on 16 vCPUs (AMD EPYC, Intel Xeon).", "a search for a fragment's poses with the learned potential PET-MAD (123 atoms): 268 s on 16 vCPUs (AMD EPYC).", "a search for a fragment's poses among spectators with the learned potential PET-MAD (165 atoms): 832 s on 16 vCPUs (AMD EPYC).", "r²SCAN+rVV10 single point on a slab in our DFT code, with a search for lower electronic states, 2 runs (162 to 165 atoms): 369 to 373 s each on 16 vCPUs (AMD EPYC).", "optB88-vdW single point on a slab in our DFT code, with a search for lower electronic states, 2 runs (162 to 165 atoms): 104 to 160 s each on 16 vCPUs (AMD EPYC).", "RPBE single point on a slab in our DFT code, with a search for lower electronic states, 2 runs (162 to 165 atoms): 83 to 88 s each on 16 vCPUs (AMD EPYC).", "rev-vdW-DF2 force constants of an adsorbate by finite differences in our DFT code (165 atoms): 763 s on 16 vCPUs (AMD EPYC)."]}